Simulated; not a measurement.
{"formula": "CaMg4Si2", "space_group": "P4_2/mnm", "property": "orbital make-up of the electronic states", "method": {"name": "r²SCAN, with Löwdin's projections of the states", "program": "our DFT code", "known_error": "In our tests on 61 crystals, our DFT code and VASP agreed within 0.05 eV on a centre and 1 point on a share nine times in ten, but another choice of orbitals often changes a share by 10 to 60% of itself, and typically moves a centre by 0.1 eV, or by 0.3 for an early metal's d and 0.7 for a metal's p."}, "notes": ["Our DFT code projects the states on free atoms' orbitals, made orthogonal by Löwdin's method, and our own script averages over energy, so counts and shares are approximate.", "A shell's centre is the mean energy of the middle 80% of its filled states, over all its element's atoms, and its marks are the means around their 10% and 90% points. Its count includes its share of the bonds, so a formally empty shell has one too.", "Energies are from the Fermi level, and states are counted down to −17 eV. A shell may have gaps between its marks, so its centre is a mean and needn't be a level. Weight in a distant band can pull a mark far out, and the centre too.", "Densities of states are of both spins, and are converged to about 5%, except beside narrow peaks and in dips. Those at the Fermi level are averaged over about 0.1 eV, so beside a steep edge they take in its tail.", "The empty d shell of Ca is projected on for the shares, and not for the counts.", "The d shell of Ca is wide enough to take in part of the neighbours' states, so its weight at the Fermi level can be too high."], "caution": "Some of these results are doubtful; see the notes after them.", "structure": {"cell": {"a": 8.43, "c": 4.258}, "sites": [["Ca", "2a", 0, 0, 0], ["Mg", "8i", 0.1646, 0.5907, 0], ["Si", "4f", 0.2925, 0.2925, 0]], "relaxed_in": "r²SCAN", "starting_structure": "a calculated one from the Alexandria database"}, "values": {"filled_shells": {"Si 3p": {"electrons_per_atom": 4.4, "centre_eV": -2.47, "lower_mark_eV": -4.5, "upper_mark_eV": -1.0}}, "states_at_the_fermi_level_per_eV_per_atom": 0.31, "mean_states_per_eV_per_atom_in_ranges_from_the_fermi_level": {"−1.5 to 0 eV": 0.33, "−0.3 to 0 eV": 0.29, "0 to 0.3 eV": 0.25, "0 to 1.5 eV": 0.34}, "shares_at_the_fermi_level_percent": {"Si 3p": 22, "Ca 3d": 20, "the rest": 58}, "states_at_the_fermi_level_per_eV_per_atom_of_its_element": {"Ca 3d": 0.44, "Si 3p": 0.24}}, "ground_state": {"method": "r²SCAN", "program": "our DFT code", "energy_above_hull_meV_per_atom": 66, "magnetic_order": "none"}, "notes_on_the_results": {"notes": ["Within 1.5 eV of the Fermi level the density of states, per eV and atom and averaged over about 0.1 eV, is highest (0.57) at +1.15 eV. Within 1.5 eV of the Fermi level it is lowest (0.19) at +0.55 eV.", "The rest of the states lies in shells that aren't named, such as most elements' outer s, or in no orbital, as between the atoms. At the Fermi level it is so large that the named shells are a poor description. Most metals' empty p shells aren't projected on, so their neighbours' counts and shares take in part of that weight."]}, "run_times": {"this_property": ["Our DFT code, r²SCAN single point with density of states, 2 runs (14 atoms, 200 k-points, 1,024-point k-mesh for the density of states): 13 to 32 s each on 16 vCPUs.", "Of these, the runs added for the analysis of the shells (methods run: r²SCAN) used 3.5 vCPU-minutes.", "Of these, the runs added for the analysis of the Fermi level (methods run: r²SCAN) used 8.5 vCPU-minutes.", "A calculation may also rest on runs that weren't added for it."]}}